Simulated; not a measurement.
{"formula": "La6N2Se3S", "space_group": "C2/m", "property": "optical response and colour of a metal", "method": {"name": "r²SCAN", "program": "dft", "known_error": "In our tests on 21 metals, its reflectance near 633 nm missed the measured one by 4 percentage points in the median, but by 19 to 28 in copper, TiN and AuAl₂, and in an earlier test by 38 in VN."}, "notes": ["The spectrum is that of independent particles, without local fields or spin–orbit coupling. The free electrons' damping isn't calculated, but taken as 0.1 eV. The transitions between bands are smeared by 0.1 eV, and their lifetimes, which would smooth peaks and dips, are left out.", "A reflectance is a flat surface's at normal incidence, and the colour is that of its mirror reflection in daylight. They and ε are means over polarisations. The film is free-standing and has that mean ε, and the sunlight is AM1.5G. The sphere is far smaller than the wavelength, and a value for a range is a mean over photon energy. The dip is the lowest clear local minimum from 390 to 750 nm, and its place is only rough.", "r²SCAN misplaces the f levels of La, so the transitions from or to them are unreliable.", "The lowest plasmon is taken as the first energy at which ε₁ rises through zero with an ε₂ under 2, or under 5 if that zero is sharp. The strongest peak of energy loss can lie far higher."], "values": {"unscreened_plasma_energy_of_free_electrons_eV": 2.96, "least_unscreened_plasma_energy_over_polarisations_eV": 2.2, "polarisation_of_plasmon_and_onset": "in the direction in which the crystal conducts best", "lowest_plasmon_eV": 1.94, "interband_onset_eV": null, "width_of_clear_window_above_plasmon_eV": 0.0, "reflectance_percent": {"450 nm": 19, "550 nm": 9, "633 nm": 15, "650 nm": 23}, "permittivity_at_633_nm": {"ε1": 0.46, "ε2": 1.8}, "dip_in_reflectance": {"wavelength_nm": 590, "reflectance_percent": 8}, "interband_ε2": {"0.5 eV": 13, "0.75 eV": 38, "1 eV": 22, "1.25 eV": 8.5, "1.5 eV": 4.5, "2 eV": 1.6, "3 eV": 3.1, "5 eV": 6.4}, "colour_CIELAB": {"L*": 39, "a*": 12, "b*": -19, "C*": 22}, "sunlight_absorbed_by_an_opaque_piece_percent": 57, "daylight_through_a_10_nm_film_percent": 83, "width_of_hyperbolic_range_eV": 0.0, "absorption_of_a_small_sphere_in_water_um2_per_um3": {"400 to 700 nm": 13, "700 to 1350 nm": 22}, "mean_interband_ε2_from_800_to_2500_nm": 20}, "structure": {"cell": {"a": 6.998, "b": 12.109, "c": 7.297, "beta": 108.7}, "sites": [["La", "4i", 0.2143, 0, 0.2074], ["La", "8j", 0.2472, 0.3225, 0.2109], ["N", "4g", 0, 0.1678, 0], ["Se", "2c", 0, 0, 0.5], ["Se", "4h", 0, 0.34, 0.5], ["S", "2b", 0, 0.5, 0]], "relaxed_in": "r²SCAN", "starting_structure": "a calculated one from the Alexandria database"}, "ground_state": {"method": "r²SCAN", "program": "dft", "energy_above_hull_meV_per_atom": 34, "magnetic_order": "none"}, "notes_on_the_results": {"notes": ["The free electrons' plasma energy is 2.96 eV (3.3 along b, 3.2 along a and 2.2 perpendicular to the ab plane). The plasmon is given for light polarised in the direction in which the crystal conducts best. That polarisation's ε₁ first rises through zero at 0.50 eV, but with an ε₂ of 27 that is too damped to count as a plasmon. The lowest zero that is sharp, or has little loss, is the plasmon at 1.94 eV.", "Up to 8 eV, the mean ε₂ of the transitions between bands has local peaks of 41 at 0.7 eV, 7.7 at 4.7 eV and 8.8 at 6.8 eV. For light polarised in the direction in which the crystal conducts best, the ε₂ of the transitions between bands is already over 1 at 0.3 eV, the lowest energy that is looked at, so no onset is given. It is over 1 at the plasmon, so no clear window, in which it would stay under 1, opens there.", "Between 0.5 and 5 eV, a small sphere of it in water absorbs with its most prominent peak at 1.69 eV, where its cross-section for each volume is 61 μm² per μm³ and ε is −3.0 + 2.3i for the polarisation that absorbs most. The sphere's plasmon needs ε₁ near −3.5 and a small ε₂.", "From 0.66 eV to 0.97 eV, ε₁ is negative for one polarisation and positive for another, and that is the widest of several such stretches. But to count as hyperbolic it has to be larger in size than ε₂ in both, and no such range is 0.05 eV wide. Within that stretch it comes nearest at 0.82 eV, where ε is −28 + 34i along b and 23 + 28i perpendicular to the ab plane."]}, "run_times": {"this_property": ["r²SCAN single point with independent-particle optics (12 atoms, 216 k-points, 108-point k-mesh for the optics, 220 bands, k·p interpolation between the k-points): 76 s on 16 vCPUs (AMD EPYC)."]}}